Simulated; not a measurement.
{"formula": "YFeRu", "space_group": "Imma", "property": "magnetic ground state among collinear orders", "method": {"name": "r²SCAN", "program": "dft", "known_error": "On metals of V to Ni other than oxides and halides in our tests, it told rightly whether a magnet has a net moment or is an antiferromagnet in 82 of 96, made strong magnets' net moments 14% too large on average, and gave moments to 13 of 22 that have no magnetic order. Its competing phases and elements may have used one too. Put on one zero, their energies agreed within 0.13 meV per atom in nine of ten, but about one magnetic run in fifty ended in another state."}, "notes": ["The moments are spins alone, and a site's is that within a sphere whose radius is about 0.4 of its atom's shortest bond.", "Moments that are too large can reverse the polarisation's sign, as they do in iron.", "r²SCAN puts the magnetic metals Cr, Fe and Co too low in energy beside many of their compounds, so one that has been made can seem unstable, most of all where that element is among its competing phases.", "In our tests r²SCAN made most magnetic metals' net moments too large, a few by over half. A weak moment can be several times too large, and even a large one may not be real."], "caution": "Some of these results are doubtful; see the notes after them.", "values": {"magnetic_order": "ferromagnetic", "kind_of_order_is_decided_in_this_method": true, "net_moment_μB_per_formula_unit": 2.72, "magnetisation_T": 0.61, "site_moments_μB": {"Y": -0.31, "Fe": 2.84, "Ru": 0.66}, "spin_polarisation_at_fermi_level_percent": -15, "list_of_orders": [{"order": "parallel spins", "energy_meV_per_magnetic_atom": 0}, {"order": "spins opposed in none of the Fe–Fe pairs at 2.61 Å, 1/4 at 4.57 Å and half at 5.40 Å", "energy_meV_per_magnetic_atom": 36}, {"order": "spins opposed in none of the Fe–Fe pairs at 2.61 Å, half at 4.57 Å and all at 5.40 Å", "energy_meV_per_magnetic_atom": 36}, {"order": "spins opposed in half of the Fe–Fe pairs at 2.61 Å, half at 4.57 Å and none at 5.40 Å", "energy_meV_per_magnetic_atom": 87}, {"order": "spins opposed in all of the Fe–Fe pairs at 2.61 Å, all at 4.57 Å and none at 5.40 Å", "energy_meV_per_magnetic_atom": 167}]}, "structure": {"cell": {"a": 5.215, "b": 5.395, "c": 7.372}, "sites": [["Y", "4e", 0, 0.25, 0.6264], ["Fe", "4c", 0.25, 0.25, 0.25], ["Ru", "4a", 0, 0, 0]], "relaxed_in": "r²SCAN", "starting_structure": "a calculated one from the Open Quantum Materials Database"}, "ground_state": {"method": "r²SCAN", "program": "dft", "energy_above_hull_meV_per_atom": 3}, "notes_on_the_results": {"notes": ["By their coarse meshes of k-points, the list's energies can be several meV off.", "The polarisation is averaged over about 0.1 eV, and is negative since it favours the minority spin.", "The opposed moments on Y are too small to count in the order's name, and over 0.5 μB they would make it ferrimagnetic.", "This is the lowest state found from 12 collinear starts. The list's distances and energies, per Fe, are from rougher runs with fewer k-points, on the structure relaxed from parallel spins. With the two compared states relaxed and with the full k-points, the best other state lies 32 meV per Fe higher. The list leaves out further states, from +108 up."]}}